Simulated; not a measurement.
{"property": "core-level binding energies and their shifts (XPS)", "surface": "fluorinated monoclinic HfO₂(-111), with 18.3 F per nm²", "species": "iPrOH (isopropanol), adsorbed whole. Its O is bonded to 1 Hf of the surface. It donates 1 hydrogen bond. Within the slab 1 Hf–F bond opened.", "structure_from": "r²SCAN+rVV10 in our DFT code relaxed it, after a search with a learned potential. It's the lowest structure found in which the adsorbate stays whole, and its reactions, which may lead lower, weren't searched for. In that functional it lies at -1.54 eV from the clean slab and the free adsorbate.", "series": ["Core levels after adsorption of water and the alcohols, ROH, on fluorinated monoclinic HfO₂(-111), with 18.3 F per nm², changing the group R", "Core levels after adsorption of iPrOH on fluorinated crystalline oxides, changing the oxide", "Core levels after adsorption of iPrOH on monoclinic HfO₂(-111), changing how the surface is ended"], "slab": "The slab was cut from the bulk crystal, with 3 trilayers, of which the lowest is held. Some of the top layer's O were each exchanged for two F, at places that were sought with the learned potential PET-MAD and ranked in r²SCAN+rVV10. That layer is an oxyfluoride, with about a quarter of the F below the surface. Its back has the same ending, which is held too. Here its cell has 48 F, 36 Hf, 49 O, 3 C and 8 H in all, on 1.31 nm², which makes 0.76 of the added species per nm². The clean face is metastable, as a rearranged form of a slab of 132 atoms lies about 2.0 eV lower in r²SCAN+rVV10.", "definition": "A binding energy is the energy that takes one electron out of that atom's core shell, with the other electrons relaxed and the nuclei held, as in the main line of an X-ray photoelectron spectrum (XPS). It counts from the clean face's vacuum level, with the substrate's own lines held where they are on the clean face, as spectra are aligned in practice. A measured spectrum counts from the sample's Fermi level, and so lies several eV lower, so it's the distances between the lines here, the substrate's included, that compare with one. A shift is this line less the other, so that a positive one is a higher binding energy. Its initial-state part is the change in the depth of the shell's Kohn–Sham level without a hole, and its final-state part is the rest, which is negative where the hole is better screened. Satellites, multiplets and vibrations are left out.", "method": "Plane-wave PAW DFT in VASP 6.6.1, in r²SCAN, HSE06 and PBEsol, all on that one structure, with a cutoff of 450 eV, real-space projectors, Gaussian smearing of 0.05 eV, the Γ point, and the Coulomb kernel cut off across the vacuum. The PAW files are F, Hf_sv_GW, O, C and H. Each energy is the difference of two self-consistent total energies, with and without the hole (ΔSCF). The hole is spherical and has no spin, and the rest of the core is frozen. The runs have no spin. The electron leaves the slab. Our own classical correction turns the thin slab, with a hole in every cell, into a thick solid with one hole. It treats the hole as a charge in a layered dielectric (after Komsa and Pasquarello, Phys. Rev. Lett. 110, 095505, 2013), whose permittivity is the slab's own answer to a field in r²SCAN. With a hole the bands' fillings are held, with few or no empty bands, so VASP's warnings of too few bands and of their order are expected. The energy is minimised until a step gains under 3 meV, or for at most 16 steps (twice, if those still gain over 30), in PBEsol from the ground state's orbitals, and then in each other functional from the last one's. That aims at the state which grows out of the ground state, though where the hole pulls an empty level down, electrons can drift into it. Charges are Bader's, from critic2, and count the hole's own. They're only a rough guide to a shift, since a hole makes its atom's basin swell, and the border between two atoms of one element moves easily. So a species' gain of Bader electrons overstates what the hole draws from the slab, most of all where its atom is bonded to the surface. A bond here is a distance within about 0.4 Å of the sum of two covalent radii.", "scale": "The calculation gives only differences, so each functional is made to match one measured line of each element, which no shift depends on: O 1s at 539.9 eV in H2O gas (as given by Ozaki et al., 2016); C 1s at 290.84 eV in CH4 gas (as given by Wang and Chong, 2025); Hf 4f7/2 at 14.2 eV from the Fermi level in hafnium (as given by the X-Ray Data Booklet), with HSE06 made to match r²SCAN on HfCl4 gas instead; F 1s at 694.31 eV in HF gas (as given by Beach, 1985). ", "known_errors": "Our lab check was on OH, water and small molecules on oxides, half of them on TiO₂. r²SCAN missed 14 measured shifts between two lines of one element in one sample by 0.30 eV on average, or 11% of their mean size (HSE06 by 0.31 eV and PBEsol by 0.29 eV), and by 1.1 at most, and had the right sign in 14 of the 14 of 0.2 eV or more. It missed 4 distances between lines of unlike elements by 0.34 eV on average, or 0.16% (HSE06 by 0.26 eV and PBEsol by 0.53 eV), and by 0.5 at most. That met our own marks. It had no case like this one, with such a species on this sort of substrate, so these values' errors may be larger. A transition metal's own line in a compound is less sure: r²SCAN missed 6 measured shifts of Ti, Cr, Fe and Co between gases by 0.45 eV on average, or 18% (HSE06 by 0.30 eV). The scale of Hf is set in a metallic crystal, and carries over to other materials less well. On such scales r²SCAN's binding energies of gases were off from measurements by -0.1 to +0.1 eV for Sn, -1.2 to -0.3 eV for Ti, -1.1 to -0.3 eV for Cr, +0.3 to +0.4 eV for Fe and +0.2 to +0.9 eV for Co (at most 0.3%), and no other element was tested. A distance between such a line and another element's has that error too, and shifts between like compounds should be surer. On the molecules by which we chose the PAW files, r²SCAN's shifts differed on average from those of all-electron PySCF, whose whole core relaxes, by 0.03 eV for O (2%; 8 molecules; 0.05 eV in the final-state part alone), 0.05 eV for C (1%; 10 molecules; 0.03 eV in the final-state part alone), 0.04 eV for Hf (2%; 3 molecules; 0.25 eV in the final-state part alone) and 0.03 eV for F (3%; 8 molecules; 0.01 eV in the final-state part alone). In tests on a few insulators and semiconductors, a line moved by 0.03 eV on average and 0.16 at most with the holes twice as far apart, at the same coverage (21 holes, in PBEsol); by 0.03 eV on average and 0.10 at most with a thicker slab (9 holes, in PBEsol); by 0.01 eV on average and 0.08 at most with a finer k-mesh (15 holes, in PBEsol); by 0.03 eV on average and 0.13 at most with a cutoff of 600 eV and exact projectors (9 holes, in r²SCAN). Between our thin slabs of one compound, the distance of the substrate's own lines from each other varies by up to about 0.4 eV (0.7 in SrTiO₃). No shift of a surface species from a free molecule was checked against measurements, and such a one also has the error of the face's vacuum level. The lines are for this coverage, and include the field of the species in the other cells. In three PBEsol tests outside metals, a quarter of the coverage moved a line by 0.14 to 0.37 eV, or 14 to 27% of the species' change to the vacuum level. A line also depends on its structure: bonds 0.02 Å shorter moved one molecule's Hf 4f by 0.22 eV.", "substrate": {"about": "Its own lines are of a hole on one atom near the clean slab's middle, which is only 5 Å under its outermost atoms, moved by their initial-state shifts to the mean of that element's atoms there.", "binding_energy_eV": {"Hf 4f7/2": {"r²SCAN": 23.8, "HSE06": 23.9, "PBEsol": 23.3}, "O 1s": {"r²SCAN": 537.84, "HSE06": 537.95, "PBEsol": 537.83}}, "standard_deviation_of_those_atoms'_levels_in_r²SCAN_eV": {"Hf": 0.08, "O": 0.21}, "electronic_permittivity_in_the_slab's_middle_in_r²SCAN": 4.4, "change_of_the_vacuum_level_from_the_clean_face's_in_r²SCAN_eV": -0.72}, "lines": [{"line": "O 1s", "atom": "O1", "which_is": "O in iPrOH, bonded to H and C, and to Hf of the surface", "atoms_like_it_with_itself": 1, "bond_lengths_ang": {"H": [0.98], "C": [1.49], "surface Hf": [2.21]}, "hydrogen_bonds": ["donated to F, 1.62 Å from the H"], "height_over_the_clean_face's_outermost_heavy_atom_ang": 0.0, "binding_energy_eV": {"r²SCAN": 539.55, "HSE06": 539.61, "PBEsol": 539.51}, "shifts": [{"from": "the substrate's own line", "eV": {"r²SCAN": 1.71, "HSE06": 1.66, "PBEsol": 1.68}, "initial-state_part_in_r²SCAN_eV": 0.53, "final-state_part_in_r²SCAN_eV": 1.18}, {"from": "free iPrOH's O bonded to H and C", "eV": {"r²SCAN": 1.06, "HSE06": 1.12, "PBEsol": 0.94}, "initial-state_part_in_r²SCAN_eV": 2.9, "final-state_part_in_r²SCAN_eV": -1.84}], "in_r²SCAN": {"bader_charge_without_and_with_the_hole_e": [-1.25, -0.77], "species'_gain_of_bader_electrons_with_the_hole": 0.18, "correction_for_the_hole's_images_already_included_eV": 2.66}}, {"line": "C 1s", "atom": "C2", "which_is": "C in iPrOH, bonded to H, O and 2 C", "atoms_like_it_with_itself": 1, "bond_lengths_ang": {"H": [1.09], "O": [1.49], "C": [1.51, 1.51]}, "height_over_the_clean_face's_outermost_heavy_atom_ang": 1.3, "binding_energy_eV": {"r²SCAN": 292.86, "HSE06": 292.98, "PBEsol": 292.82}, "shifts": [{"from": "free iPrOH's C bonded to H, O and 2 C", "eV": {"r²SCAN": 0.61, "HSE06": 0.67, "PBEsol": 0.51}, "initial-state_part_in_r²SCAN_eV": 1.74, "final-state_part_in_r²SCAN_eV": -1.13}], "in_r²SCAN": {"bader_charge_without_and_with_the_hole_e": [0.4, -0.62], "species'_gain_of_bader_electrons_with_the_hole": 0.12, "correction_for_the_hole's_images_already_included_eV": 2.82}}, {"line": "C 1s", "atom": "C3", "which_is": "C in iPrOH, bonded to 3 H and C", "atoms_like_it_with_itself": 2, "bond_lengths_ang": {"H": [1.09, 1.09, 1.09], "C": [1.51]}, "height_over_the_clean_face's_outermost_heavy_atom_ang": 2.2, "binding_energy_eV": {"r²SCAN": 291.04, "HSE06": 291.08, "PBEsol": 291.0}, "shifts": [{"from": "free iPrOH's C bonded to 3 H and C (the mean of 2 such atoms, at 290.64 eV in r²SCAN, which lie from 290.56 to 290.73)", "eV": {"r²SCAN": 0.4, "HSE06": 0.43, "PBEsol": 0.32}, "initial-state_part_in_r²SCAN_eV": 1.33, "final-state_part_in_r²SCAN_eV": -0.93}], "in_r²SCAN": {"bader_charge_without_and_with_the_hole_e": [-0.04, -1.09], "species'_gain_of_bader_electrons_with_the_hole": 0.08, "correction_for_the_hole's_images_already_included_eV": 2.97}}, {"line": "Hf 4f7/2", "atom": "Hf4", "which_is": "surface Hf bonded to 3 O and 4 F, and to O of the species", "atoms_like_it_with_itself": 1, "bond_lengths_ang": {"O": [1.96, 2.08, 2.3], "F": [2.04, 2.06, 2.13, 2.41], "species O": [2.21]}, "height_over_the_clean_face's_outermost_heavy_atom_ang": -2.1, "binding_energy_eV": {"r²SCAN": 24.78, "HSE06": 24.92, "PBEsol": 24.22}, "shifts": [{"from": "the substrate's own line", "eV": {"r²SCAN": 0.97, "HSE06": 1.02, "PBEsol": 0.92}, "initial-state_part_in_r²SCAN_eV": 0.74, "final-state_part_in_r²SCAN_eV": 0.23}], "in_r²SCAN": {"bader_charge_without_and_with_the_hole_e": [2.73, 2.9], "correction_for_the_hole's_images_already_included_eV": 2.36}}, {"line": "F 1s", "atom": "F5", "which_is": "surface F bonded to Hf", "atoms_like_it_with_itself": 1, "bond_lengths_ang": {"Hf": [1.91]}, "height_over_the_clean_face's_outermost_heavy_atom_ang": -0.5, "binding_energy_eV": {"r²SCAN": 691.16, "HSE06": 691.16, "PBEsol": 691.07}, "in_r²SCAN": {"bader_charge_without_and_with_the_hole_e": [-0.68, 0.05], "correction_for_the_hole's_images_already_included_eV": 2.43}}, {"line": "Hf 4f7/2", "atom": "Hf6", "which_is": "surface Hf bonded to 4 F and 4 O", "atoms_like_it_with_itself": 1, "bond_lengths_ang": {"F": [1.94, 2.08, 2.18, 2.22], "O": [2.08, 2.14, 2.21, 2.36]}, "height_over_the_clean_face's_outermost_heavy_atom_ang": -2.3, "binding_energy_eV": {"r²SCAN": 24.84, "HSE06": 24.96, "PBEsol": 24.29}, "shifts": [{"from": "the substrate's own line", "eV": {"r²SCAN": 1.04, "HSE06": 1.06, "PBEsol": 0.99}, "initial-state_part_in_r²SCAN_eV": 0.74, "final-state_part_in_r²SCAN_eV": 0.3}], "in_r²SCAN": {"bader_charge_without_and_with_the_hole_e": [2.73, 2.92], "correction_for_the_hole's_images_already_included_eV": 2.31}}], "agreement_of_the_functionals": {"shifts_whose_sign_they_agree_on": 6, "shifts_whose_sign_they_disagree_on": 0, "their_mean_span": "0.11 eV, or 12% of the shifts' mean size"}, "clean_face's_top_atoms'_binding_energies_in_r²SCAN_eV": ["F bonded to Hf, 0.0 Å deep: 690.96", "Hf bonded to 5 F and 3 O, 1.8 Å deep: 24.59", "O bonded to 3 Hf, 1.9 Å deep: 538.40", "F bonded to 2 Hf, 0.9 Å deep: 692.22", "F bonded to 3 Hf, 1.4 Å deep: 693.89", "Hf bonded to 5 F and 4 O, 2.1 Å deep: 25.17", "Hf bonded to 3 O and 4 F, 2.2 Å deep: 24.73", "Hf bonded to 3 F and 4 O, 2.7 Å deep: 24.60"], "structure": {"about": "In Å, with z along the outward normal. The atoms with lines are numbered, and the rest of the species and the slab's nearest atoms follow.", "cell_ang": [[11.87, 0.0, 0.0], [-4.945, 11.033, 0.0], [0.0, 0.0, 24.0]], "atoms": ["O1 0.00 0.00 0.00", "C2 0.22 -0.72 1.28", "C3 0.84 0.26 2.24", "Hf4 0.69 -0.33 -2.07", "F5 -4.14 3.21 -0.47", "Hf6 -1.79 1.99 -2.26", "C -1.10 -1.29 1.74", "H -1.84 -0.50 1.90", "H -1.50 -2.00 1.01", "H -0.96 -1.82 2.68", "H 0.91 -1.52 1.03", "H 1.77 0.67 1.83", "H 0.16 1.09 2.45", "H 1.07 -0.24 3.18", "H -0.84 0.50 0.07", "F -2.19 1.14 -0.57", "Hf -5.05 3.37 -2.14", "O 0.24 1.58 -2.06", "F 2.21 -0.87 -0.81", "F -0.48 -1.96 -1.58", "O 0.61 -0.79 -4.10", "F -1.04 3.39 -0.92", "F 2.61 0.14 -2.87", "O -1.44 -0.03 -2.87", "F -3.01 3.76 -2.64", "O -2.17 1.95 -4.44", "F -3.92 1.39 -2.36", "F -4.35 7.46 0.03", "O -0.56 3.77 -3.22", "F 1.76 -2.45 -2.49", "F -6.24 1.85 -1.43", "F -1.91 -3.80 -0.96", "O -5.47 5.27 -1.85", "F -3.43 -1.43 -1.10", "F -4.88 0.21 0.05", "F -2.78 5.95 -1.13", "Hf 1.05 3.40 -1.77", "F 2.75 2.16 -1.14", "Hf 3.78 -1.71 -2.09"]}, "run_times": ["the ground state of a slab in VASP, in PBEsol and then r²SCAN and then HSE06, with its answer to a field (144 atoms): 4,330 s on 16 vCPUs (AMD EPYC).", "a core hole of a slab in VASP, in PBEsol and then r²SCAN and then HSE06, 6 runs (144 atoms): 2,556 to 4,286 s each on 16 vCPUs (AMD EPYC, Intel Xeon)."]}